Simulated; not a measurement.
{"series": "A free film of ZrO2 with faces that come from the fluorite cube's {110}, 3 layers of cations thick, at its crystal's own lattice, bare", "what_changes": "the phase and its face", "about": "These values are gathered from the members' own records, and the series may have further members that aren't given here. A pair of members is compared in the methods that have both. The methods disagree on it if two put it in opposite orders, each by more than any stated margin, and it's otherwise too close to tell if one is within that margin. Signs are counted likewise. A percentage is null where the mean size is within the margin. Agreement between methods doesn't show that they're right.", "quantities": [{"quantity": "the mean surface energy of its two faces, in J/m²", "methods_and_checks": ["Single points, in VASP unless another code is named, on r²SCAN+rVV10 structures that the learned potential PET-MAD searched, at 0 K with static nuclei. One-shot HSE06 is HSE06's energy and levels on r²SCAN+rVV10's orbitals, without self-consistency. r²SCAN+rVV10's bare surface energies, as means over Wulff shapes, against 17 measured on oxides, nearly all by calorimetry on powders: 28% off on average (our mark is 25%), and 7 are too large in size; the changes between them are 79% off (mark 50%), and 37 of 49 go the right way. This missed our marks. The measurements disagree too: monoclinic ZrO2 has 3.45 J/m² by its heat of solution (Radha et al., 2009), and 1.93 by that of adsorbing water (Drazin and Castro, 2015). r²SCAN+rVV10's shifts of the outer atoms, against 18 from diffraction on TiO2, Al2O3, MgO and ZnO: 64% off on average (our mark is 40%), and 12 are too large in size; 16 of 18 have the right sign. This missed our marks. A search with twice the effort, from another seed, found a lower form, by over 0.02 J/m², in 0 of 40 bare films that keep their phase. The largest gain was 0.00 J/m², or 0% of their mean surface energy. The records give the forms so found, but a film with no such start may have missed as much."], "members": [{"member": "antipolar orthorhombic (Pbca), (011)", "note": "A film that we count as having left this phase is 0.22 J/m² lower in r²SCAN+rVV10. Any faces with which it leaves its phase are passed over, so its faces needn't be those that it has at other thicknesses. It was cut through a plane of cations, which left at least one face grooved or stepped, with its outer plane only partly filled. Its layers here are equal groups of cations in order of their heights as cut, and one may span two planes. It's so thin that our marks say little about its phase. Its cut leaves two unlike faces.", "r²SCAN+rVV10": 1.772, "r²SCAN": 1.534, "PBEsol": 1.43, "LDA": 1.675, "one-shot HSE06": 1.4, "HSE06": 1.399}, {"member": "antipolar orthorhombic (Pbca), (201)", "note": "A film that we count as having left this phase is 0.28 J/m² lower in r²SCAN+rVV10. Any faces with which it leaves its phase are passed over, so its faces needn't be those that it has at other thicknesses. It was cut through a plane of cations, which left at least one face grooved or stepped, with its outer plane only partly filled. Its layers here are equal groups of cations in order of their heights as cut, and one may span two planes. It's so thin that our marks say little about its phase. Its cut leaves two unlike faces.", "r²SCAN+rVV10": 1.877, "r²SCAN": 1.63, "PBEsol": 1.528, "LDA": 1.808, "one-shot HSE06": 1.479, "HSE06": 1.478}, {"member": "antipolar orthorhombic (Pbca), (210)", "note": "A film that we count as having left this phase is 0.38 J/m² lower in r²SCAN+rVV10. Any faces with which it leaves its phase are passed over, so its faces needn't be those that it has at other thicknesses. It has flat faces, but the like films of HfO2 and Hf0.5Zr0.5O2 have grooved ones, with which this one fails our marks. Its cut leaves two unlike faces.", "r²SCAN+rVV10": 2.047, "r²SCAN": 1.814, "PBEsol": 1.705, "LDA": 1.952, "one-shot HSE06": 1.688, "HSE06": 1.686}, {"member": "cubic (Fm-3m), (110)", "note": "It keeps its phase only while its symmetry is held.", "r²SCAN+rVV10": 2.05, "r²SCAN": 1.828, "PBEsol": 1.74, "LDA": 1.97, "one-shot HSE06": 1.75, "HSE06": 1.749}, {"member": "monoclinic (P2₁/c), (-101)", "note": "It has left its phase, as it was cut."}, {"member": "monoclinic (P2₁/c), (011)", "note": "Its cut leaves two unlike faces.", "r²SCAN+rVV10": 1.888, "r²SCAN": 1.672, "PBEsol": 1.582, "LDA": 1.834, "one-shot HSE06": 1.563, "HSE06": 1.562}, {"member": "monoclinic (P2₁/c), (101)", "note": "A film that we count as having left this phase is 0.75 J/m² lower in r²SCAN+rVV10. Any faces with which it leaves its phase are passed over, so its faces needn't be those that it has at other thicknesses.", "r²SCAN+rVV10": 2.135, "r²SCAN": 1.918, "PBEsol": 1.825, "LDA": 2.096, "one-shot HSE06": 1.791, "HSE06": 1.79}, {"member": "monoclinic (P2₁/c), (110)", "note": "A film that we count as having left this phase is 0.13 J/m² lower in r²SCAN+rVV10. Any faces with which it leaves its phase are passed over, so its faces needn't be those that it has at other thicknesses. Its cut leaves two unlike faces.", "r²SCAN+rVV10": 2.009, "r²SCAN": 1.801, "PBEsol": 1.709, "LDA": 1.942, "one-shot HSE06": 1.704, "HSE06": 1.703}, {"member": "non-polar orthorhombic (Pbcn), (011)", "note": "It has left its phase, as it was cut. ZrO2's free Pbcn crystal isn't quite a minimum in r²SCAN+rVV10. "}, {"member": "non-polar orthorhombic (Pbcn), (101)", "note": "It has left its phase, as it was cut. ZrO2's free Pbcn crystal isn't quite a minimum in r²SCAN+rVV10. "}, {"member": "polar orthorhombic (Pca2₁), (011)", "note": "It has left its phase, as it was cut."}, {"member": "polar orthorhombic (Pca2₁), (101)", "note": "It has left its phase, as it was cut."}, {"member": "polar orthorhombic (Pca2₁), (110)", "note": "It has left its phase, as it was cut. Its cut leaves two unlike faces."}, {"member": "tetragonal (P4₂/nmc), (100)", "note": "It has left its phase, as it was cut."}, {"member": "tetragonal (P4₂/nmc), (112)", "note": "It keeps its phase only while its symmetry is held.", "r²SCAN+rVV10": 2.042, "r²SCAN": 1.813, "PBEsol": 1.707, "LDA": 1.963, "one-shot HSE06": 1.693, "HSE06": 1.694}], "agreement": {"margin": 0.02, "all methods": {"on_each_member's_sign": {"agree": 8, "disagree": 0}, "on_each_pair's_order": {"agree": 22, "disagree": 0, "too_close_to_tell": 6}}, "r²SCAN against r²SCAN+rVV10": {"on_each_member's_sign": {"agree": 8, "disagree": 0}, "on_each_pair's_order": {"agree": 22, "disagree": 0, "too_close_to_tell": 6}, "mean_difference": -0.226, "mean_absolute_difference_as_percent_of_the_mean_size": 11.4, "mean_absolute_difference_in_changes_between_members_as_percent_of_their_mean_size": 11.2}, "PBEsol against r²SCAN+rVV10": {"on_each_member's_sign": {"agree": 8, "disagree": 0}, "on_each_pair's_order": {"agree": 22, "disagree": 0, "too_close_to_tell": 6}, "mean_difference": -0.324, "mean_absolute_difference_as_percent_of_the_mean_size": 16.4, "mean_absolute_difference_in_changes_between_members_as_percent_of_their_mean_size": 16.4}, "LDA against r²SCAN+rVV10": {"on_each_member's_sign": {"agree": 8, "disagree": 0}, "on_each_pair's_order": {"agree": 23, "disagree": 0, "too_close_to_tell": 5}, "mean_difference": -0.0725, "mean_absolute_difference_as_percent_of_the_mean_size": 3.7, "mean_absolute_difference_in_changes_between_members_as_percent_of_their_mean_size": 16.9}, "one-shot HSE06 against r²SCAN+rVV10": {"on_each_member's_sign": {"agree": 8, "disagree": 0}, "on_each_pair's_order": {"agree": 22, "disagree": 0, "too_close_to_tell": 6}, "mean_difference": -0.344, "mean_absolute_difference_as_percent_of_the_mean_size": 17.4, "mean_absolute_difference_in_changes_between_members_as_percent_of_their_mean_size": 28.8}, "HSE06 against r²SCAN+rVV10": {"on_each_member's_sign": {"agree": 8, "disagree": 0}, "on_each_pair's_order": {"agree": 22, "disagree": 0, "too_close_to_tell": 6}, "mean_difference": -0.345, "mean_absolute_difference_as_percent_of_the_mean_size": 17.4, "mean_absolute_difference_in_changes_between_members_as_percent_of_their_mean_size": 28.8}}}, {"quantity": "the film's energy over the compound's usual crystal, in meV per cation", "methods_and_checks": ["Single points, in VASP unless another code is named, on r²SCAN+rVV10 structures that the learned potential PET-MAD searched, at 0 K with static nuclei. One-shot HSE06 is HSE06's energy and levels on r²SCAN+rVV10's orbitals, without self-consistency. r²SCAN+rVV10's bare surface energies, as means over Wulff shapes, against 17 measured on oxides, nearly all by calorimetry on powders: 28% off on average (our mark is 25%), and 7 are too large in size; the changes between them are 79% off (mark 50%), and 37 of 49 go the right way. This missed our marks. The measurements disagree too: monoclinic ZrO2 has 3.45 J/m² by its heat of solution (Radha et al., 2009), and 1.93 by that of adsorbing water (Drazin and Castro, 2015). r²SCAN+rVV10's shifts of the outer atoms, against 18 from diffraction on TiO2, Al2O3, MgO and ZnO: 64% off on average (our mark is 40%), and 12 are too large in size; 16 of 18 have the right sign. This missed our marks. A search with twice the effort, from another seed, found a lower form, by over 0.02 J/m², in 0 of 40 bare films that keep their phase. The largest gain was 0.00 J/m², or 0% of their mean surface energy. The records give the forms so found, but a film with no such start may have missed as much."], "members": [{"member": "antipolar orthorhombic (Pbca), (011)", "note": "A film that we count as having left this phase is 0.22 J/m² lower in r²SCAN+rVV10. Any faces with which it leaves its phase are passed over, so its faces needn't be those that it has at other thicknesses. It was cut through a plane of cations, which left at least one face grooved or stepped, with its outer plane only partly filled. Its layers here are equal groups of cations in order of their heights as cut, and one may span two planes. It's so thin that our marks say little about its phase. Its cut leaves two unlike faces.", "r²SCAN+rVV10": 1379.1, "r²SCAN": 1215.6, "PBEsol": 1137.1, "LDA": 1310.2, "one-shot HSE06": 1127.8, "HSE06": 1127.3}, {"member": "antipolar orthorhombic (Pbca), (201)", "note": "A film that we count as having left this phase is 0.28 J/m² lower in r²SCAN+rVV10. Any faces with which it leaves its phase are passed over, so its faces needn't be those that it has at other thicknesses. It was cut through a plane of cations, which left at least one face grooved or stepped, with its outer plane only partly filled. Its layers here are equal groups of cations in order of their heights as cut, and one may span two planes. It's so thin that our marks say little about its phase. Its cut leaves two unlike faces.", "r²SCAN+rVV10": 1491.2, "r²SCAN": 1316.7, "PBEsol": 1238.2, "LDA": 1442.6, "one-shot HSE06": 1213.6, "HSE06": 1213.2}, {"member": "antipolar orthorhombic (Pbca), (210)", "note": "A film that we count as having left this phase is 0.38 J/m² lower in r²SCAN+rVV10. Any faces with which it leaves its phase are passed over, so its faces needn't be those that it has at other thicknesses. It has flat faces, but the like films of HfO2 and Hf0.5Zr0.5O2 have grooved ones, with which this one fails our marks. Its cut leaves two unlike faces.", "r²SCAN+rVV10": 1598.2, "r²SCAN": 1437.8, "PBEsol": 1355.0, "LDA": 1530.5, "one-shot HSE06": 1354.9, "HSE06": 1354.1}, {"member": "cubic (Fm-3m), (110)", "note": "It keeps its phase only while its symmetry is held.", "r²SCAN+rVV10": 1694.6, "r²SCAN": 1555.2, "PBEsol": 1464.3, "LDA": 1590.8, "one-shot HSE06": 1502.7, "HSE06": 1498.0}, {"member": "monoclinic (P2₁/c), (-101)", "note": "It has left its phase, as it was cut.", "r²SCAN+rVV10": 1100.2, "r²SCAN": 951.8, "PBEsol": 873.5, "LDA": 1021.8, "one-shot HSE06": 865.2, "HSE06": 863.7}, {"member": "monoclinic (P2₁/c), (011)", "note": "Its cut leaves two unlike faces.", "r²SCAN+rVV10": 1490.1, "r²SCAN": 1319.7, "PBEsol": 1248.7, "LDA": 1447.5, "one-shot HSE06": 1233.5, "HSE06": 1232.9}, {"member": "monoclinic (P2₁/c), (101)", "note": "A film that we count as having left this phase is 0.75 J/m² lower in r²SCAN+rVV10. Any faces with which it leaves its phase are passed over, so its faces needn't be those that it has at other thicknesses.", "r²SCAN+rVV10": 1843.7, "r²SCAN": 1656.5, "PBEsol": 1576.1, "LDA": 1810.6, "one-shot HSE06": 1546.8, "HSE06": 1546.1}, {"member": "monoclinic (P2₁/c), (110)", "note": "A film that we count as having left this phase is 0.13 J/m² lower in r²SCAN+rVV10. Any faces with which it leaves its phase are passed over, so its faces needn't be those that it has at other thicknesses. Its cut leaves two unlike faces.", "r²SCAN+rVV10": 1610.6, "r²SCAN": 1443.7, "PBEsol": 1370.4, "LDA": 1557.3, "one-shot HSE06": 1366.1, "HSE06": 1365.1}, {"member": "non-polar orthorhombic (Pbcn), (011)", "note": "It has left its phase, as it was cut. ZrO2's free Pbcn crystal isn't quite a minimum in r²SCAN+rVV10. ", "r²SCAN+rVV10": 1438.7, "r²SCAN": 1263.1, "PBEsol": 1189.8, "LDA": 1394.1, "one-shot HSE06": 1141.0, "HSE06": 1142.7}, {"member": "non-polar orthorhombic (Pbcn), (101)", "note": "It has left its phase, as it was cut. ZrO2's free Pbcn crystal isn't quite a minimum in r²SCAN+rVV10. ", "r²SCAN+rVV10": 1355.2, "r²SCAN": 1168.9, "PBEsol": 1121.1, "LDA": 1349.9, "one-shot HSE06": 1065.3, "HSE06": 1066.1}, {"member": "polar orthorhombic (Pca2₁), (011)", "note": "It has left its phase, as it was cut.", "r²SCAN+rVV10": 1338.9, "r²SCAN": 1170.0, "PBEsol": 1106.3, "LDA": 1306.8, "one-shot HSE06": 1085.2, "HSE06": 1084.9}, {"member": "polar orthorhombic (Pca2₁), (101)", "note": "It has left its phase, as it was cut.", "r²SCAN+rVV10": 1423.6, "r²SCAN": 1261.7, "PBEsol": 1192.9, "LDA": 1379.2, "one-shot HSE06": 1174.2, "HSE06": 1174.4}, {"member": "polar orthorhombic (Pca2₁), (110)", "note": "It has left its phase, as it was cut. Its cut leaves two unlike faces.", "r²SCAN+rVV10": 1415.0, "r²SCAN": 1253.0, "PBEsol": 1185.4, "LDA": 1372.5, "one-shot HSE06": 1166.6, "HSE06": 1166.6}, {"member": "tetragonal (P4₂/nmc), (100)", "note": "It has left its phase, as it was cut.", "r²SCAN+rVV10": 1308.5, "r²SCAN": 1139.7, "PBEsol": 1087.3, "LDA": 1300.4, "one-shot HSE06": 1050.1, "HSE06": 1051.8}, {"member": "tetragonal (P4₂/nmc), (112)", "note": "It keeps its phase only while its symmetry is held.", "r²SCAN+rVV10": 1631.9, "r²SCAN": 1474.4, "PBEsol": 1391.8, "LDA": 1565.0, "one-shot HSE06": 1399.6, "HSE06": 1398.5}], "agreement": {"margin": 3.0, "all methods": {"on_each_member's_sign": {"agree": 15, "disagree": 0}, "on_each_pair's_order": {"agree": 100, "disagree": 4, "too_close_to_tell": 1}}, "r²SCAN against r²SCAN+rVV10": {"on_each_member's_sign": {"agree": 15, "disagree": 0}, "on_each_pair's_order": {"agree": 102, "disagree": 0, "too_close_to_tell": 3}, "mean_difference": -166.0, "mean_absolute_difference_as_percent_of_the_mean_size": 11.3, "mean_absolute_difference_in_changes_between_members_as_percent_of_their_mean_size": 6.9}, "PBEsol against r²SCAN+rVV10": {"on_each_member's_sign": {"agree": 15, "disagree": 0}, "on_each_pair's_order": {"agree": 103, "disagree": 1, "too_close_to_tell": 1}, "mean_difference": -239.0, "mean_absolute_difference_as_percent_of_the_mean_size": 16.2, "mean_absolute_difference_in_changes_between_members_as_percent_of_their_mean_size": 6.3}, "LDA against r²SCAN+rVV10": {"on_each_member's_sign": {"agree": 15, "disagree": 0}, "on_each_pair's_order": {"agree": 103, "disagree": 1, "too_close_to_tell": 1}, "mean_difference": -49.4, "mean_absolute_difference_as_percent_of_the_mean_size": 3.3, "mean_absolute_difference_in_changes_between_members_as_percent_of_their_mean_size": 14.1}, "one-shot HSE06 against r²SCAN+rVV10": {"on_each_member's_sign": {"agree": 15, "disagree": 0}, "on_each_pair's_order": {"agree": 101, "disagree": 3, "too_close_to_tell": 1}, "mean_difference": -255.0, "mean_absolute_difference_as_percent_of_the_mean_size": 17.3, "mean_absolute_difference_in_changes_between_members_as_percent_of_their_mean_size": 14.7}, "HSE06 against r²SCAN+rVV10": {"on_each_member's_sign": {"agree": 15, "disagree": 0}, "on_each_pair's_order": {"agree": 101, "disagree": 3, "too_close_to_tell": 1}, "mean_difference": -256.0, "mean_absolute_difference_as_percent_of_the_mean_size": 17.3, "mean_absolute_difference_in_changes_between_members_as_percent_of_their_mean_size": 14.1}}}, {"quantity": "the film's gap, in eV", "methods_and_checks": ["Single points, in VASP unless another code is named, on r²SCAN+rVV10 structures that the learned potential PET-MAD searched, at 0 K with static nuclei. One-shot HSE06 is HSE06's energy and levels on r²SCAN+rVV10's orbitals, without self-consistency. The crystals' ionisation energies in HSE06, one-shot or self-consistent, against 9 from photoemission on oxides and GaN: 7% off on average (our mark is 10%), and 3 are too large in size; the changes between them are 71% off (mark 50%), and 24 of 27 go the right way. This missed our marks. A search with twice the effort, from another seed, found a lower form, by over 0.02 J/m², in 0 of 40 bare films that keep their phase. The largest gain was 0.00 J/m², or 0% of their mean surface energy. The records give the forms so found, but a film with no such start may have missed as much. One-shot gaps are wider than self-consistent ones by 10% in TiO2, 32% in CeO2, and within 5% of them in our other compounds that had both."], "members": [{"member": "antipolar orthorhombic (Pbca), (011)", "note": "A film that we count as having left this phase is 0.22 J/m² lower in r²SCAN+rVV10. Any faces with which it leaves its phase are passed over, so its faces needn't be those that it has at other thicknesses. It was cut through a plane of cations, which left at least one face grooved or stepped, with its outer plane only partly filled. Its layers here are equal groups of cations in order of their heights as cut, and one may span two planes. It's so thin that our marks say little about its phase. Its cut leaves two unlike faces.", "r²SCAN+rVV10": 3.63, "one-shot HSE06": 4.8, "HSE06": 4.7}, {"member": "antipolar orthorhombic (Pbca), (201)", "note": "A film that we count as having left this phase is 0.28 J/m² lower in r²SCAN+rVV10. Any faces with which it leaves its phase are passed over, so its faces needn't be those that it has at other thicknesses. It was cut through a plane of cations, which left at least one face grooved or stepped, with its outer plane only partly filled. Its layers here are equal groups of cations in order of their heights as cut, and one may span two planes. It's so thin that our marks say little about its phase. Its cut leaves two unlike faces.", "r²SCAN+rVV10": 3.12, "one-shot HSE06": 4.31, "HSE06": 4.15}, {"member": "antipolar orthorhombic (Pbca), (210)", "note": "A film that we count as having left this phase is 0.38 J/m² lower in r²SCAN+rVV10. Any faces with which it leaves its phase are passed over, so its faces needn't be those that it has at other thicknesses. It has flat faces, but the like films of HfO2 and Hf0.5Zr0.5O2 have grooved ones, with which this one fails our marks. Its cut leaves two unlike faces.", "r²SCAN+rVV10": 3.53, "one-shot HSE06": 4.67, "HSE06": 4.53}, {"member": "cubic (Fm-3m), (110)", "note": "It keeps its phase only while its symmetry is held.", "r²SCAN+rVV10": 2.6, "one-shot HSE06": 3.75, "HSE06": 3.59}, {"member": "monoclinic (P2₁/c), (-101)", "note": "It has left its phase, as it was cut.", "r²SCAN+rVV10": 4.18, "one-shot HSE06": 5.37, "HSE06": 5.29}, {"member": "monoclinic (P2₁/c), (011)", "note": "Its cut leaves two unlike faces.", "r²SCAN+rVV10": 3.86, "one-shot HSE06": 5.0, "HSE06": 4.87}, {"member": "monoclinic (P2₁/c), (101)", "note": "A film that we count as having left this phase is 0.75 J/m² lower in r²SCAN+rVV10. Any faces with which it leaves its phase are passed over, so its faces needn't be those that it has at other thicknesses.", "r²SCAN+rVV10": 3.87, "one-shot HSE06": 5.1, "HSE06": 4.97}, {"member": "monoclinic (P2₁/c), (110)", "note": "A film that we count as having left this phase is 0.13 J/m² lower in r²SCAN+rVV10. Any faces with which it leaves its phase are passed over, so its faces needn't be those that it has at other thicknesses. Its cut leaves two unlike faces.", "r²SCAN+rVV10": 3.57, "one-shot HSE06": 4.66, "HSE06": 4.53}, {"member": "non-polar orthorhombic (Pbcn), (011)", "note": "It has left its phase, as it was cut. ZrO2's free Pbcn crystal isn't quite a minimum in r²SCAN+rVV10. ", "r²SCAN+rVV10": 4.2, "one-shot HSE06": 5.38, "HSE06": 5.29}, {"member": "non-polar orthorhombic (Pbcn), (101)", "note": "It has left its phase, as it was cut. ZrO2's free Pbcn crystal isn't quite a minimum in r²SCAN+rVV10. ", "r²SCAN+rVV10": 4.33, "one-shot HSE06": 5.52, "HSE06": 5.41}, {"member": "polar orthorhombic (Pca2₁), (011)", "note": "It has left its phase, as it was cut.", "r²SCAN+rVV10": 4.02, "one-shot HSE06": 5.22, "HSE06": 5.06}, {"member": "polar orthorhombic (Pca2₁), (101)", "note": "It has left its phase, as it was cut.", "r²SCAN+rVV10": 3.82, "one-shot HSE06": 5.0, "HSE06": 4.9}, {"member": "polar orthorhombic (Pca2₁), (110)", "note": "It has left its phase, as it was cut. Its cut leaves two unlike faces.", "r²SCAN+rVV10": 3.84, "one-shot HSE06": 5.02, "HSE06": 4.92}, {"member": "tetragonal (P4₂/nmc), (100)", "note": "It has left its phase, as it was cut.", "r²SCAN+rVV10": 4.39, "one-shot HSE06": 5.58, "HSE06": 5.47}, {"member": "tetragonal (P4₂/nmc), (112)", "note": "It keeps its phase only while its symmetry is held.", "r²SCAN+rVV10": 3.77, "one-shot HSE06": 4.96, "HSE06": 4.84}], "agreement": {"margin": 0.05, "all methods": {"on_each_member's_sign": {"agree": 15, "disagree": 0}, "on_each_pair's_order": {"agree": 95, "disagree": 0, "too_close_to_tell": 10}}, "one-shot HSE06 against r²SCAN+rVV10": {"on_each_member's_sign": {"agree": 15, "disagree": 0}, "on_each_pair's_order": {"agree": 95, "disagree": 0, "too_close_to_tell": 10}, "mean_difference": 1.17, "mean_absolute_difference_as_percent_of_the_mean_size": 31.0, "mean_absolute_difference_in_changes_between_members_as_percent_of_their_mean_size": 6.8}, "HSE06 against r²SCAN+rVV10": {"on_each_member's_sign": {"agree": 15, "disagree": 0}, "on_each_pair's_order": {"agree": 95, "disagree": 0, "too_close_to_tell": 10}, "mean_difference": 1.05, "mean_absolute_difference_as_percent_of_the_mean_size": 27.8, "mean_absolute_difference_in_changes_between_members_as_percent_of_their_mean_size": 9.9}}}, {"quantity": "the crystal's ionisation energy through the film's faces, as their mean, in eV", "methods_and_checks": ["Single points, in VASP unless another code is named, on r²SCAN+rVV10 structures that the learned potential PET-MAD searched, at 0 K with static nuclei. One-shot HSE06 is HSE06's energy and levels on r²SCAN+rVV10's orbitals, without self-consistency. The crystals' ionisation energies in HSE06, one-shot or self-consistent, against 9 from photoemission on oxides and GaN: 7% off on average (our mark is 10%), and 3 are too large in size; the changes between them are 71% off (mark 50%), and 24 of 27 go the right way. This missed our marks. A search with twice the effort, from another seed, found a lower form, by over 0.02 J/m², in 0 of 40 bare films that keep their phase. The largest gain was 0.00 J/m², or 0% of their mean surface energy. The records give the forms so found, but a film with no such start may have missed as much. One-shot gaps are wider than self-consistent ones by 10% in TiO2, 32% in CeO2, and within 5% of them in our other compounds that had both."], "members": [{"member": "antipolar orthorhombic (Pbca), (011)", "note": "A film that we count as having left this phase is 0.22 J/m² lower in r²SCAN+rVV10. Any faces with which it leaves its phase are passed over, so its faces needn't be those that it has at other thicknesses. It was cut through a plane of cations, which left at least one face grooved or stepped, with its outer plane only partly filled. Its layers here are equal groups of cations in order of their heights as cut, and one may span two planes. It's so thin that our marks say little about its phase. Its cut leaves two unlike faces.", "r²SCAN+rVV10": 6.6, "one-shot HSE06": 7.36, "HSE06": 7.32}, {"member": "antipolar orthorhombic (Pbca), (201)", "note": "A film that we count as having left this phase is 0.28 J/m² lower in r²SCAN+rVV10. Any faces with which it leaves its phase are passed over, so its faces needn't be those that it has at other thicknesses. It was cut through a plane of cations, which left at least one face grooved or stepped, with its outer plane only partly filled. Its layers here are equal groups of cations in order of their heights as cut, and one may span two planes. It's so thin that our marks say little about its phase. Its cut leaves two unlike faces.", "r²SCAN+rVV10": 7.38, "one-shot HSE06": 8.14, "HSE06": 8.15}, {"member": "antipolar orthorhombic (Pbca), (210)", "note": "A film that we count as having left this phase is 0.38 J/m² lower in r²SCAN+rVV10. Any faces with which it leaves its phase are passed over, so its faces needn't be those that it has at other thicknesses. It has flat faces, but the like films of HfO2 and Hf0.5Zr0.5O2 have grooved ones, with which this one fails our marks. Its cut leaves two unlike faces.", "r²SCAN+rVV10": 6.13, "one-shot HSE06": 6.89, "HSE06": 6.83}, {"member": "cubic (Fm-3m), (110)", "note": "It keeps its phase only while its symmetry is held.", "r²SCAN+rVV10": 5.6, "one-shot HSE06": 6.31, "HSE06": 6.25}, {"member": "monoclinic (P2₁/c), (-101)", "note": "It has left its phase, as it was cut."}, {"member": "monoclinic (P2₁/c), (011)", "note": "Its cut leaves two unlike faces.", "r²SCAN+rVV10": 6.76, "one-shot HSE06": 7.49, "HSE06": 7.45}, {"member": "monoclinic (P2₁/c), (101)", "note": "A film that we count as having left this phase is 0.75 J/m² lower in r²SCAN+rVV10. Any faces with which it leaves its phase are passed over, so its faces needn't be those that it has at other thicknesses.", "r²SCAN+rVV10": 7.57, "one-shot HSE06": 8.31, "HSE06": 8.31}, {"member": "monoclinic (P2₁/c), (110)", "note": "A film that we count as having left this phase is 0.13 J/m² lower in r²SCAN+rVV10. Any faces with which it leaves its phase are passed over, so its faces needn't be those that it has at other thicknesses. Its cut leaves two unlike faces.", "r²SCAN+rVV10": 6.0, "one-shot HSE06": 6.74, "HSE06": 6.67}, {"member": "non-polar orthorhombic (Pbcn), (011)", "note": "It has left its phase, as it was cut. ZrO2's free Pbcn crystal isn't quite a minimum in r²SCAN+rVV10. "}, {"member": "non-polar orthorhombic (Pbcn), (101)", "note": "It has left its phase, as it was cut. ZrO2's free Pbcn crystal isn't quite a minimum in r²SCAN+rVV10. "}, {"member": "polar orthorhombic (Pca2₁), (011)", "note": "It has left its phase, as it was cut."}, {"member": "polar orthorhombic (Pca2₁), (101)", "note": "It has left its phase, as it was cut."}, {"member": "polar orthorhombic (Pca2₁), (110)", "note": "It has left its phase, as it was cut. Its cut leaves two unlike faces."}, {"member": "tetragonal (P4₂/nmc), (100)", "note": "It has left its phase, as it was cut."}, {"member": "tetragonal (P4₂/nmc), (112)", "note": "It keeps its phase only while its symmetry is held.", "r²SCAN+rVV10": 6.48, "one-shot HSE06": 7.21, "HSE06": 7.18}], "agreement": {"margin": 0.05, "all methods": {"on_each_member's_sign": {"agree": 8, "disagree": 0}, "on_each_pair's_order": {"agree": 28, "disagree": 0}}, "one-shot HSE06 against r²SCAN+rVV10": {"on_each_member's_sign": {"agree": 8, "disagree": 0}, "on_each_pair's_order": {"agree": 28, "disagree": 0}, "mean_difference": 0.741, "mean_absolute_difference_as_percent_of_the_mean_size": 11.3, "mean_absolute_difference_in_changes_between_members_as_percent_of_their_mean_size": 2.6}, "HSE06 against r²SCAN+rVV10": {"on_each_member's_sign": {"agree": 8, "disagree": 0}, "on_each_pair's_order": {"agree": 28, "disagree": 0}, "mean_difference": 0.705, "mean_absolute_difference_as_percent_of_the_mean_size": 10.7, "mean_absolute_difference_in_changes_between_members_as_percent_of_their_mean_size": 5.6}}}, {"quantity": "the mean surface stress, in N/m", "methods_and_checks": ["Single points, in VASP unless another code is named, on r²SCAN+rVV10 structures that the learned potential PET-MAD searched, at 0 K with static nuclei. One-shot HSE06 is HSE06's energy and levels on r²SCAN+rVV10's orbitals, without self-consistency. It hasn't been checked against measurements. A search with twice the effort, from another seed, found a lower form, by over 0.02 J/m², in 0 of 40 bare films that keep their phase. The largest gain was 0.00 J/m², or 0% of their mean surface energy. The records give the forms so found, but a film with no such start may have missed as much."], "members": [{"member": "antipolar orthorhombic (Pbca), (011)", "note": "A film that we count as having left this phase is 0.22 J/m² lower in r²SCAN+rVV10. Any faces with which it leaves its phase are passed over, so its faces needn't be those that it has at other thicknesses. It was cut through a plane of cations, which left at least one face grooved or stepped, with its outer plane only partly filled. Its layers here are equal groups of cations in order of their heights as cut, and one may span two planes. It's so thin that our marks say little about its phase. Its cut leaves two unlike faces.", "r²SCAN+rVV10": 0.64}, {"member": "antipolar orthorhombic (Pbca), (201)", "note": "A film that we count as having left this phase is 0.28 J/m² lower in r²SCAN+rVV10. Any faces with which it leaves its phase are passed over, so its faces needn't be those that it has at other thicknesses. It was cut through a plane of cations, which left at least one face grooved or stepped, with its outer plane only partly filled. Its layers here are equal groups of cations in order of their heights as cut, and one may span two planes. It's so thin that our marks say little about its phase. Its cut leaves two unlike faces.", "r²SCAN+rVV10": 0.35}, {"member": "antipolar orthorhombic (Pbca), (210)", "note": "A film that we count as having left this phase is 0.38 J/m² lower in r²SCAN+rVV10. Any faces with which it leaves its phase are passed over, so its faces needn't be those that it has at other thicknesses. It has flat faces, but the like films of HfO2 and Hf0.5Zr0.5O2 have grooved ones, with which this one fails our marks. Its cut leaves two unlike faces.", "r²SCAN+rVV10": 0.66}, {"member": "cubic (Fm-3m), (110)", "note": "It keeps its phase only while its symmetry is held.", "r²SCAN+rVV10": 2.68}, {"member": "monoclinic (P2₁/c), (-101)", "note": "It has left its phase, as it was cut."}, {"member": "monoclinic (P2₁/c), (011)", "note": "Its cut leaves two unlike faces.", "r²SCAN+rVV10": 1.8}, {"member": "monoclinic (P2₁/c), (101)", "note": "A film that we count as having left this phase is 0.75 J/m² lower in r²SCAN+rVV10. Any faces with which it leaves its phase are passed over, so its faces needn't be those that it has at other thicknesses.", "r²SCAN+rVV10": 0.66}, {"member": "monoclinic (P2₁/c), (110)", "note": "A film that we count as having left this phase is 0.13 J/m² lower in r²SCAN+rVV10. Any faces with which it leaves its phase are passed over, so its faces needn't be those that it has at other thicknesses. Its cut leaves two unlike faces.", "r²SCAN+rVV10": 2.04}, {"member": "non-polar orthorhombic (Pbcn), (011)", "note": "It has left its phase, as it was cut. ZrO2's free Pbcn crystal isn't quite a minimum in r²SCAN+rVV10. "}, {"member": "non-polar orthorhombic (Pbcn), (101)", "note": "It has left its phase, as it was cut. ZrO2's free Pbcn crystal isn't quite a minimum in r²SCAN+rVV10. "}, {"member": "polar orthorhombic (Pca2₁), (011)", "note": "It has left its phase, as it was cut."}, {"member": "polar orthorhombic (Pca2₁), (101)", "note": "It has left its phase, as it was cut."}, {"member": "polar orthorhombic (Pca2₁), (110)", "note": "It has left its phase, as it was cut. Its cut leaves two unlike faces."}, {"member": "tetragonal (P4₂/nmc), (100)", "note": "It has left its phase, as it was cut."}, {"member": "tetragonal (P4₂/nmc), (112)", "note": "It keeps its phase only while its symmetry is held.", "r²SCAN+rVV10": 0.63}]}, {"quantity": "the vacuum's level beside the polarisation's negative face, over that beside its positive one, in eV", "methods_and_checks": ["Single points, in VASP unless another code is named, on r²SCAN+rVV10 structures that the learned potential PET-MAD searched, at 0 K with static nuclei. One-shot HSE06 is HSE06's energy and levels on r²SCAN+rVV10's orbitals, without self-consistency. It hasn't been checked against measurements. A search with twice the effort, from another seed, found a lower form, by over 0.02 J/m², in 0 of 40 bare films that keep their phase. The largest gain was 0.00 J/m², or 0% of their mean surface energy. The records give the forms so found, but a film with no such start may have missed as much."], "members": [{"member": "polar orthorhombic (Pca2₁), (011)", "note": "It has left its phase, as it was cut.", "r²SCAN+rVV10": 1.33, "r²SCAN": 1.33, "PBEsol": 1.23, "LDA": 1.23}, {"member": "polar orthorhombic (Pca2₁), (101)", "note": "It has left its phase, as it was cut.", "r²SCAN+rVV10": 0.0, "r²SCAN": 0.0, "PBEsol": 0.0, "LDA": 0.0}], "agreement": {"margin": 0.05, "all methods": {"on_each_member's_sign": {"agree": 1, "disagree": 0, "too_close_to_tell": 1}, "on_each_pair's_order": {"agree": 1, "disagree": 0}}, "r²SCAN against r²SCAN+rVV10": {"on_each_member's_sign": {"agree": 1, "disagree": 0, "too_close_to_tell": 1}, "on_each_pair's_order": {"agree": 1, "disagree": 0}, "mean_difference": 0.0, "mean_absolute_difference_as_percent_of_the_mean_size": 0.0, "mean_absolute_difference_in_changes_between_members_as_percent_of_their_mean_size": 0.0}, "PBEsol against r²SCAN+rVV10": {"on_each_member's_sign": {"agree": 1, "disagree": 0, "too_close_to_tell": 1}, "on_each_pair's_order": {"agree": 1, "disagree": 0}, "mean_difference": -0.05, "mean_absolute_difference_as_percent_of_the_mean_size": 7.5, "mean_absolute_difference_in_changes_between_members_as_percent_of_their_mean_size": 7.5}, "LDA against r²SCAN+rVV10": {"on_each_member's_sign": {"agree": 1, "disagree": 0, "too_close_to_tell": 1}, "on_each_pair's_order": {"agree": 1, "disagree": 0}, "mean_difference": -0.05, "mean_absolute_difference_as_percent_of_the_mean_size": 7.5, "mean_absolute_difference_in_changes_between_members_as_percent_of_their_mean_size": 7.5}}}]}